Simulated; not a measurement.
{"material": "amorphous Si₅₆C₃₁H₇O₆ at 2.171 g/cm³", "family": "covalent amorphous films", "design": {"base": "Si", "second": "H", "second_percent": 7, "third": "C", "third_percent": 31, "fourth": "O", "fourth_percent": 6, "packing": 88}, "nominal_atomic_percent": {"C": 31.0, "H": 7.0, "O": 6.0, "Si": 56.0}, "method": "One cell of this glass, which learned potentials quenched from the melt and DFT then relaxed. One cell's values scatter about the glass's. Springs hindered gas molecules from forming while it was hot, and O from bonding to C or H. The density is an input. So fast a quench leaves far more dangling bonds than a real film has, and the composition may really crystallise or unmix. VASP then calculated the cells in r²SCAN+rVV10 at one k-point, without spin. A cell counts as relaxed if no force is over 0.15 eV/Å. A learned potential proposes how the ions follow a strain or a field, and directions in which it slides are pinned. That can leave one cell's modulus a fifth too high. The moduli are Voigt's averages, an upper bound. Neighbours are counted within 0.4 Å of the sum of their covalent radii but not across four-membered rings, and their means are over the atoms other than hydrogen. The mean bond length averages each kind of bond's median, and leaves out bonds to hydrogen. The formation energy is from the elements' crystals and molecules, whose runs had their own cutoff and k-meshes, with no correction. The electrons' responses are plain r²SCAN's. The spectrum is of independent electrons on a finer mesh, with the empty bands raised by HSE06's shift. The index is at 633 nm, from ε∞ in a finite field, with that spectrum's dispersion. A defect's absorption can pull a cell's index below √ε∞.", "check_against_measurements": {"summary": "Against measurements on deposited films, at their measured densities, this method's mean error, and its root-mean-square error in a change, were: Young's modulus 15% high and 31% (9 cases, and 4 with no value); index 31% high and 76% (10 cases, and 7 with no value); dielectric constant κ 4% low and 23% (13 cases, and 1 with no value). Over amorphous materials of all sorts, they were 1% high and 2% for 50 bond lengths, and 1% high and 13% for 53 coordination numbers. The index did no better than predicting no change. No formation energy or thermal conductivity was compared.", "properties": {"Young's modulus": {"bar": "missed, with an error in a change of 31%, against a bar of 22% and 143% for predicting no change", "least_change_taken_as_resolved": "37%"}, "dielectric constant κ": {"bar": "missed, with an error in a change of 23%, against a bar of 15% and 40% for predicting no change", "least_change_taken_as_resolved": "27%"}, "mean bond length": {"bar": "missed, with an error in a change of 2.7% among films, against a bar of 2% and 22% for predicting no change", "least_change_taken_as_resolved": "4%"}, "mean coordination number": {"bar": "missed, with an error in a change of 13% (15% among films), against a bar of 10% and 69% for predicting no change", "least_change_taken_as_resolved": "17%"}}, "failed": {"refractive index": "an error in a change of 76%, against a bar of 3.5% and 18% for predicting no change"}}, "atoms_in_the_cell": {"C": 33, "H": 8, "O": 6, "Si": 59}, "density_g_per_cm3": 2.171, "youngs_modulus_gpa": 110.89, "mean_coordination": 3.755, "mean_bond_length_angstrom": 2.0, "formation_energy_ev_per_atom": 0.026, "pressure_gpa": -3.409, "bulk_modulus_gpa": 58.684, "shear_modulus_gpa": 46.786, "failures": [], "structure_from_the_learned_potential": {"cubic_cell_side_angstrom": 11.817, "positions_angstrom": {"C": [[0.542, 5.912, 8.403], [8.045, 5.173, 2.113], [8.479, 10.374, 10.153], [5.564, 2.006, 11.129], [9.828, 2.26, 4.706], [10.926, 0.622, 7.128], [10.303, 1.037, 10.141], [9.473, 3.463, 11.756], [7.052, 2.762, 6.161], [9.553, 11.146, 2.818], [10.411, 5.216, 4.166], [0.011, 0.211, 4.156], [0.741, 10.752, 9.084], [4.882, 7.116, 9.081], [11.636, 1.214, 1.098], [8.927, 7.622, 11.801], [7.747, 3.1, 9.243], [9.527, 5.61, 9.493], [0.828, 5.2, 5.636], [7.068, 5.407, 7.765], [10.048, 3.871, 7.194], [6.174, 8.744, 11.172], [8.063, 0.464, 8.006], [2.98, 8.865, 8.167], [6.961, 5.472, 10.917], [9.938, 6.808, 6.698], [10.69, 8.281, 9.399], [7.759, 8.131, 8.296], [5.76, 10.196, 8.462], [1.007, 2.203, 6.342], [4.667, 4.046, 9.057], [0.66, 3.152, 3.369], [10.983, 10.144, 11.757]], "H": [[0.199, 7.571, 4.263], [1.213, 8.646, 10.758], [4.608, 10.34, 5.93], [2.912, 4.154, 2.109], [2.9, 3.619, 4.758], [11.461, 3.637, 9.644], [11.404, 6.491, 11.328], [0.889, 4.172, 0.775]], "O": [[9.04, 11.467, 5.442], [0.44, 8.572, 7.021], [1.109, 5.84, 2.699], [5.571, 1.52, 8.218], [9.659, 9.993, 7.55], [1.545, 10.903, 6.387]], "Si": [[5.84, 5.515, 9.353], [10.798, 2.348, 6.419], [6.553, 5.223, 1.059], [5.868, 2.651, 9.405], [5.641, 2.949, 1.028], [1.981, 5.638, 7.101], [0.312, 1.487, 2.806], [4.264, 9.392, 11.264], [7.16, 7.186, 11.724], [8.488, 0.01, 1.423], [1.45, 4.319, 2.134], [7.979, 3.758, 7.497], [8.541, 1.465, 9.537], [1.656, 2.063, 8.298], [5.927, 10.505, 6.6], [9.879, 0.439, 4.258], [9.033, 3.695, 1.67], [5.504, 3.793, 5.403], [10.154, 6.944, 10.625], [9.705, 11.366, 11.148], [8.905, 7.569, 5.156], [8.558, 5.471, 3.855], [10.58, 3.507, 3.489], [0.049, 9.454, 10.261], [7.085, 11.258, 9.233], [6.172, 8.492, 9.238], [10.69, 5.211, 6.009], [2.944, 3.595, 9.81], [0.403, 11.246, 0.892], [3.826, 7.238, 7.44], [1.414, 9.765, 7.604], [1.834, 5.801, 9.752], [9.152, 9.198, 8.901], [4.05, 4.285, 7.275], [7.134, 8.388, 6.45], [2.348, 11.773, 9.452], [0.601, 0.379, 5.948], [6.641, 1.098, 6.992], [9.391, 11.507, 7.037], [1.459, 3.49, 5.074], [3.249, 7.772, 9.821], [10.573, 2.069, 11.684], [10.926, 4.66, 8.723], [9.61, 8.996, 0.895], [9.653, 9.237, 3.258], [8.556, 6.465, 8.079], [7.425, 2.005, 2.377], [7.469, 10.033, 11.692], [2.734, 11.554, 11.805], [6.814, 0.626, 11.168], [8.022, 2.958, 4.567], [5.928, 6.057, 6.375], [4.012, 10.203, 9.018], [0.262, 6.115, 4.077], [8.461, 4.386, 10.464], [11.623, 0.605, 8.85], [11.348, 7.477, 7.837], [3.741, 2.03, 11.729], [11.516, 10.56, 3.021]]}}, "structure_relaxed_by_dft": {"cubic_cell_side_angstrom": 11.817, "positions_angstrom": {"C": [[0.494, 5.872, 8.396], [8.018, 5.138, 2.133], [8.488, 10.379, 10.126], [5.588, 2.002, 11.113], [9.852, 2.258, 4.705], [10.926, 0.611, 7.117], [10.308, 1.052, 10.142], [9.485, 3.464, 11.756], [7.054, 2.753, 6.139], [9.563, 11.139, 2.826], [10.393, 5.213, 4.186], [0.04, 0.218, 4.155], [0.727, 10.757, 9.08], [4.884, 7.119, 9.108], [11.656, 1.224, 1.093], [8.913, 7.649, 11.791], [7.747, 3.094, 9.236], [9.515, 5.593, 9.528], [0.808, 5.214, 5.632], [7.081, 5.404, 7.78], [10.029, 3.86, 7.201], [6.16, 8.751, 11.19], [8.064, 0.458, 7.988], [2.965, 8.87, 8.207], [6.937, 5.452, 10.94], [9.93, 6.791, 6.719], [10.696, 8.264, 9.401], [7.766, 8.117, 8.322], [5.766, 10.17, 8.438], [1.018, 2.212, 6.36], [4.667, 4.041, 9.024], [0.669, 3.164, 3.37], [10.962, 10.152, 11.75]], "H": [[0.169, 7.593, 4.264], [1.214, 8.666, 10.774], [4.6, 10.285, 5.905], [2.931, 4.216, 2.151], [2.889, 3.659, 4.746], [11.44, 3.59, 9.643], [11.394, 6.481, 11.356], [0.913, 4.183, 0.779]], "O": [[9.063, 11.457, 5.428], [0.442, 8.557, 7.03], [1.069, 5.857, 2.699], [5.561, 1.504, 8.193], [9.655, 9.972, 7.534], [1.553, 10.908, 6.406]], "Si": [[5.857, 5.515, 9.383], [10.795, 2.341, 6.426], [6.489, 5.273, 1.103], [5.872, 2.645, 9.381], [5.633, 2.981, 0.987], [1.951, 5.63, 7.105], [0.343, 1.494, 2.796], [4.259, 9.426, 11.284], [7.143, 7.165, 11.774], [8.509, 11.814, 1.411], [1.461, 4.349, 2.147], [7.985, 3.75, 7.501], [8.542, 1.463, 9.534], [1.639, 2.064, 8.321], [5.918, 10.48, 6.579], [9.915, 0.442, 4.259], [9.021, 3.677, 1.675], [5.55, 3.846, 5.418], [10.148, 6.94, 10.642], [9.683, 11.385, 11.137], [8.902, 7.523, 5.183], [8.519, 5.443, 3.868], [10.587, 3.51, 3.477], [0.041, 9.455, 10.262], [7.085, 11.243, 9.206], [6.181, 8.491, 9.252], [10.682, 5.2, 6.025], [2.95, 3.598, 9.811], [0.403, 11.251, 0.868], [3.712, 7.227, 7.529], [1.402, 9.763, 7.618], [1.932, 5.822, 9.601], [9.163, 9.188, 8.902], [4.098, 4.316, 7.229], [7.14, 8.374, 6.472], [2.361, 11.786, 9.392], [0.613, 0.378, 5.944], [6.652, 1.089, 6.978], [9.393, 11.49, 7.032], [1.451, 3.505, 5.085], [3.254, 7.797, 9.889], [10.633, 2.118, 11.645], [10.893, 4.637, 8.747], [9.617, 9.006, 0.892], [9.682, 9.242, 3.259], [8.564, 6.456, 8.114], [7.414, 2.012, 2.332], [7.468, 10.033, 11.65], [2.75, 11.558, 11.747], [6.835, 0.618, 11.111], [8.055, 2.933, 4.562], [5.949, 6.084, 6.42], [4.026, 10.213, 9.03], [0.23, 6.132, 4.079], [8.431, 4.376, 10.479], [11.605, 0.603, 8.844], [11.337, 7.466, 7.841], [3.767, 2.015, 11.719], [11.515, 10.579, 2.997]]}}, "run_times": ["melt and quenches on learned NEPs in LAMMPS, and an anneal on PET-MAD-S 1.6, 6 runs (103 to 107 atoms): 2,704 to 3,799 s each on 4 vCPUs (AMD EPYC, Intel Xeon).", "r²SCAN+rVV10 relaxation in VASP, 5 runs (103 to 107 atoms): 485 to 1,060 s each on 16 vCPUs (AMD EPYC, Intel Xeon).", "r²SCAN response to a field in VASP, with no result: 58 s on 16 vCPUs (Intel Xeon).", "r²SCAN+rVV10 elastic constants in VASP, 5 runs (103 to 107 atoms): 979 to 2,693 s each on 16 vCPUs (AMD EPYC, Intel Xeon).", "HSE06 levels in VASP, 3 runs (103 to 107 atoms): 95 to 162 s each on 16 vCPUs (AMD EPYC, Intel Xeon).", "r²SCAN optical spectrum in VASP, 3 runs (103 to 107 atoms): 404 to 622 s each on 16 vCPUs (AMD EPYC, Intel Xeon).", "r²SCAN response to a field in VASP, 2 runs (103 to 107 atoms): 1,191 to 3,506 s each on 16 vCPUs (AMD EPYC, Intel Xeon).", "r²SCAN response to a field in VASP (again, by damped steps, as the Born charges had missed their sum rule), 2 runs (103 to 107 atoms): 4,467 to 5,349 s each on 16 vCPUs (AMD EPYC, Intel Xeon).", "r²SCAN+rVV10 force constants in VASP, 2 runs (103 to 107 atoms): 670 to 1,024 s each on 16 vCPUs (AMD EPYC, Intel Xeon)."]}